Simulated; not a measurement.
{"series": "ZrCp2Cl2* + H* → ZrCpCl2* + CpH* (CpH is cyclopentadiene, C5H6) (Cp is cyclopentadienyl, C5H5), on the clean faces of conductors", "what_changes": "the face", "about": "These values are gathered from the members' own records, and the series may have further members that aren't given here. A pair of members is compared in the methods that have both. The methods disagree on it if two put it in opposite orders, each by more than any stated margin, and it's otherwise too close to tell if one is within that margin. Signs are counted likewise. A percentage is null where the mean size is within the margin. Agreement between methods doesn't show that they're right.", "quantities": [{"quantity": "the reaction's energy, in eV", "methods_and_checks": ["Plane-wave PAW DFT. rev-vdW-DF2 made the structures and vibrations, from starts that learned potentials proposed, and r²SCAN+rVV10, optB88-vdW and RPBE are single points on those structures. optB88-vdW is close kin to rev-vdW-DF2, so their agreement shows little, and RPBE has no dispersion, so it binds large fragments too weakly. A star marks what is adsorbed. Each fragment is alone in its cell on a clean face, where a film that grows is crowded and rough. Energies are electronic, with no zero-point energy unless they say so. Against 9 binding energies of H, O and small molecules on Ru, Rh and Ir, derived from measurements, the mean absolute error was 0.33 eV (29% of the mean size) in rev-vdW-DF2, 0.49 (43%) in r²SCAN+rVV10, 0.33 (29%) in optB88-vdW and 0.29 (25%) in RPBE. In rev-vdW-DF2, all of them were too strong. RPBE's error is mostly that of NH₃ and two alkanes, which it binds too weakly or not at all. In rev-vdW-DF2, 7 differences between them of over 0.2 eV (0.61 on average) were 25% off, and 100% had the right sign. So rev-vdW-DF2 missed our pass mark (0.2 eV and 25%, with differences under 50% off and 85% right in sign). Trends between faces are barely tested. No measured case had a halogen, a precursor or a large ligand, or was on Mo or a compound. In all 26 whole reactions that were checked against tabulated enthalpies (of metal halides, carbonyls and RuO₄), all four methods put the way from the gaseous precursor to the film too far uphill, by a mean 1.6 to 1.9 eV a molecule (47% to 57% of the mean size). Their spread doesn't show this error, and how it's shared among the steps is unknown."], "members": [{"member": "D0₂₃-ZrAl₃(110)", "note": "ZrCp2Cl2* is taken as it lands from the gas, with no full bond from its Zr to the slab. A form with one may be much lower, and may be the one in which it lands on another face.", "rev-vdW-DF2": -0.38, "r²SCAN+rVV10": -0.29, "optB88-vdW": -0.3, "RPBE": -0.02}, {"member": "ZrSi₂(021)", "rev-vdW-DF2": -0.89, "r²SCAN+rVV10": -0.97, "optB88-vdW": -0.73, "RPBE": -0.62}], "agreement": {"margin": 0.05, "all methods but RPBE": {"on_each_member's_sign": {"agree": 2, "disagree": 0}, "on_each_pair's_order": {"agree": 1, "disagree": 0}}, "all methods": {"on_each_member's_sign": {"agree": 1, "disagree": 0, "too_close_to_tell": 1}, "on_each_pair's_order": {"agree": 1, "disagree": 0}}, "r²SCAN+rVV10 against rev-vdW-DF2": {"on_each_member's_sign": {"agree": 2, "disagree": 0}, "on_each_pair's_order": {"agree": 1, "disagree": 0}, "mean_difference": 0.005, "mean_absolute_difference_as_percent_of_the_mean_size": 13.4, "mean_absolute_difference_in_changes_between_members_as_percent_of_their_mean_size": 33.3}, "optB88-vdW against rev-vdW-DF2": {"on_each_member's_sign": {"agree": 2, "disagree": 0}, "on_each_pair's_order": {"agree": 1, "disagree": 0}, "mean_difference": 0.12, "mean_absolute_difference_as_percent_of_the_mean_size": 18.9, "mean_absolute_difference_in_changes_between_members_as_percent_of_their_mean_size": 15.7}, "RPBE against rev-vdW-DF2": {"on_each_member's_sign": {"agree": 1, "disagree": 0, "too_close_to_tell": 1}, "on_each_pair's_order": {"agree": 1, "disagree": 0}, "mean_difference": 0.315, "mean_absolute_difference_as_percent_of_the_mean_size": 49.6, "mean_absolute_difference_in_changes_between_members_as_percent_of_their_mean_size": 17.6}}}, {"quantity": "the barrier, as the rise from the reactants to the highest of them, the top and the products, in eV", "methods_and_checks": ["Plane-wave PAW DFT. rev-vdW-DF2 made the structures and vibrations, from starts that learned potentials proposed, and r²SCAN+rVV10, optB88-vdW and RPBE are single points on those structures. optB88-vdW is close kin to rev-vdW-DF2, so their agreement shows little, and RPBE has no dispersion, so it binds large fragments too weakly. A star marks what is adsorbed. Each fragment is alone in its cell on a clean face, where a film that grows is crowded and rough. Energies are electronic, with no zero-point energy unless they say so. Against 15 barriers of small molecules on Ru, Rh, Ir and NiAl, derived from measurements (three are those of functionals that match molecular beams, one of them RPBE), the mean absolute error was 0.41 eV (46% of the mean size) in rev-vdW-DF2, 0.50 (55%) in r²SCAN+rVV10, 0.35 (39%) in optB88-vdW and 0.16 (18%) in RPBE. On average rev-vdW-DF2 put the 7 from the gas 0.56 eV (77%) too low, the 5 splittings on the surface 0.29 eV (31%) too low and the 3 recombinations 0.28 eV (22%) too high. In rev-vdW-DF2, 29 differences between them of over 0.2 eV (0.87 on average) were 58% off, and 86% had the right sign. So rev-vdW-DF2 missed our pass mark (0.2 eV and 25%, with differences under 50% off and 85% right in sign). RPBE met it. Trends between faces are barely tested. No measured case had a halogen, a precursor or a large ligand, or was on Mo or a silicide. In all 26 whole reactions that were checked against tabulated enthalpies (of metal halides, carbonyls and RuO₄), all four methods put the way from the gaseous precursor to the film too far uphill, by a mean 1.6 to 1.9 eV a molecule (47% to 57% of the mean size). Their spread doesn't show this error, and how it's shared among the steps is unknown."], "members": [{"member": "D0₂₃-ZrAl₃(110)", "note": "On the lowest proposed path DFT couldn't converge this step's saddle, so the barrier is only an estimate, which may be too high or too low. ZrCp2Cl2* is taken as it lands from the gas, with no full bond from its Zr to the slab. A form with one may be much lower, and may be the one in which it lands on another face. ", "r²SCAN+rVV10": 1.73, "optB88-vdW": 1.56, "RPBE": 2.12}, {"member": "ZrSi₂(021)", "rev-vdW-DF2": 1.5, "r²SCAN+rVV10": 1.65, "optB88-vdW": 1.54, "RPBE": 1.62}]}]}